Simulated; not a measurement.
{"formula": "Ni0.5Mg0.5TiO3", "space_group": "R-3", "property": "random alloy", "of": {"alloy": "Ni1-xMgxTiO3", "x": 0.5}, "method": {"name": "r²SCAN+U (U = 2.4 eV on Ni and 1.4 eV on Ti) on a special quasirandom cell of 80 atoms, at 0 K and without the entropy of mixing; the gap is HSE06's without spin–orbit coupling, from that cell's highest filled level to its lowest empty one", "program": "The DFT code, and icet 4.0 for the arrangement", "known_error": "In our tests on 44 magnetic insulators of 3d metals, HSE06 missed the measured gap, mostly an edge of absorption, by 0.7 eV on average, and was usually too wide."}, "notes": ["The gap is that of one small arrangement, whose outermost levels may lie on a few atoms, so it can differ in a larger cell.", "r²SCAN+U can choose the wrong magnetic order for an end member, or give one to a crystal that really has none.", "The distances are means over each shared site's 6 nearest atoms.", "The formation energy is relative to hcp Mg, Ni's fitted energy, Ti's fitted energy and O₂'s fitted energy."], "structure": {"cell": {"a": 5.049, "c": 13.847}, "sites": [[{"Ni": 0.5, "Mg": 0.5}, "6c", 0, 0, 0.1476], ["Ti", "6c", 0, 0, 0.3557], ["O", "18f", 0.0179, 0.7033, 0.2534]], "relaxed_in": "r²SCAN+U", "starting_structure": "one between the relaxed NiTiO3 and MgTiO3, both begun in the structure of NiTiO3, which is a measured one from the Crystallography Open Database"}, "values": {"band_gap_eV": 4.48, "mixing_energy_meV_per_atom": -1.1, "interaction_parameter_eV_per_shared_site": -0.022, "formation_energy_eV_per_atom": -2.868, "net_spin_moment_μB_per_atom": 0.0, "mean_sizes_of_spin_moments_in_atomic_spheres_μB": {"Ni": 1.69}, "density_g_per_cm3": 4.48, "volume_Å3_per_atom": 10.19, "volume_above_vegards_law_percent": 0.0, "mean_nearest_neighbour_distances_Å": {"Ni–O": 2.08, "Mg–O": 2.1}}, "ground_state": {"method": "r²SCAN+U", "program": "dft", "energy_above_hull_meV_per_atom": 0}, "notes_on_the_results": {"notes": ["The cell's spins were started in the antiferromagnetic order that was found for NiTiO3. No other start was tried, so a lower state may exist, and a real alloy's spins may be disordered. The mixing energy is taken from each end member's own lowest state, which for MgTiO3 has no moments.", "The structure is the supercell's average, in NiTiO3's symmetry, and the atoms lie up to 0.03 Å from its sites. A learned potential took the relaxation's first steps, and DFT finished it.", "Another structure of this formula, one from the Materials Project in space group R3, lies 1 meV per atom below the crystal, which counts as a tie, and has nearly the same volume."]}, "run_times": {"this_property": ["r²SCAN+U single point, 10 runs: from 5 s (10 atoms, 98 k-points, spin-polarised) to 11 s (10 atoms, 432 k-points) on 4 vCPUs, summing to 86 s.", "r²SCAN+U single point, 8 runs (spin-polarised): from 6 s (20 atoms, 64 k-points, light settings) to 5.4 min (80 atoms, 60 k-points) on 16 vCPUs, summing to 6.3 min.", "r²SCAN+U relaxation, 2 runs (10 atoms, 98 k-points): 9 s (6 steps) and 17 s (spin-polarised, 7 steps) on 4 vCPUs.", "r²SCAN+U relaxation (80 atoms, 3×3×3 k-mesh, spin-polarised, 5 steps): 4.7 min on 16 vCPUs (AMD EPYC).", "r²SCAN+U single point with band energies, 4 runs (spin-polarised): from 12 s (20 atoms, 256 k-points, bands at 46 k-points) to 6.9 min (80 atoms, 60 k-points, bands at 15 k-points) on 16 vCPUs (AMD EPYC), summing to 19 min.", "r²SCAN+U single point with band energies, 2 runs (20 atoms, 256 k-points, spin-polarised): 3 s (bands at 31 k-points) and 3 s (bands at 30 k-points) on one H100 GPU.", "r²SCAN+U single point with band energies, 3 runs (10 atoms, 432 k-points): from 11 s (bands at 30 k-points) to 14 s (bands at 62 k-points) on 4 vCPUs (AMD EPYC), summing to 39 s.", "The learned potential PET-MAD, first guess at the structure, which DFT may not use (10 atoms): 17 s on 4 vCPUs (AMD EPYC).", "The learned potential PET-OMat, relaxations of the shaken end members, with the choice of their supercell (80 atoms): 30 s on 4 vCPUs (Intel Xeon).", "icet and the learned potential PET-OMat, search for a special quasirandom structure, and its relaxation to start DFT from (80 atoms): 32 s on 4 vCPUs (Intel Xeon).", "HSE06 single point with band energies (80 atoms, 8 k-points, bands at 3 k-points, spin-polarised): 5.8 min on 32 vCPUs (AMD EPYC).", "Together these used 11 vCPU-hours and 6 s of an H100.", "Its runs, timed or not, include those on its pure end members."]}}